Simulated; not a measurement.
{"formula": "SrZn2F7", "space_group": "Cmmm", "property": "orbital make-up of the electronic states", "method": {"name": "r²SCAN, with Löwdin's projections of the states", "program": "our DFT code", "known_error": "In our tests on 61 crystals, our DFT code and VASP agreed within 0.05 eV on a centre and 1 point on a share nine times in ten, but another choice of orbitals often changes a share by 10 to 60% of itself, and typically moves a centre by 0.1 eV, or by 0.3 for an early metal's d and 0.7 for a metal's p."}, "notes": ["Our DFT code projects the states on free atoms' orbitals, made orthogonal by Löwdin's method, and our own script averages over energy, so counts and shares are approximate.", "A shell's centre is the mean energy of the middle 80% of its filled states, over all its element's atoms, and its marks are the means around their 10% and 90% points. Its count includes its share of the bonds, so a formally empty shell has one too.", "What a shell has below the lowest energy that is counted, as in the 2s bands of N, O and F, is left out, so its count can be short.", "In our tests against measurement (in arXiv:1505.05245 and arXiv:2007.11150), r²SCAN put the d states of Zn and Cd 1.6 to 3.2 eV too high.", "Energies are from the Fermi level, and states are counted down to −12 eV, or −17 for Zn 3d. A shell may have gaps between its marks, so its centre is a mean and needn't be a level. Weight in a distant band can pull a mark far out, and the centre too.", "Densities of states are of both spins, and are converged to about 5%, except beside narrow peaks and in dips. Those at the Fermi level are averaged over about 0.1 eV, so beside a steep edge they take in its tail.", "The rest of the states lies in shells that aren't named, such as most elements' outer s, or in no orbital, as between the atoms. Most metals' empty p shells aren't projected on, so their neighbours' counts and shares take in part of that weight.", "The empty d shell of Sr is projected on for the shares, and not for the counts.", "The d shell of Sr is wide enough to take in part of the neighbours' states, so its weight at the Fermi level can be too high.", "The remaining notes are on the crystal's structure and ground state.", "r²SCAN can give a metal moments that are too large, or that the real one lacks, and can choose the wrong order."], "caution": "The crystal's structure or ground state is in some doubt; see the notes after the results.", "structure": {"cell": {"a": 6.428, "b": 10.079, "c": 7.584}, "sites": [["Sr", "2a", 0, 0, 0], ["Sr", "2d", 0, 0, 0.5], ["Zn", "8n", 0, 0.3119, 0.2524], ["F", "4i", 0, 0.3233, 0], ["F", "4j", 0, 0.2654, 0.5], ["F", "4l", 0, 0.5, 0.3178], ["F", "16r", 0.185, 0.1347, 0.2397]], "relaxed_in": "r²SCAN", "starting_structure": "a calculated one from the Alexandria database"}, "values": {"filled_shells": {"Zn 3d": {"electrons_per_atom": 9.8, "centre_eV": -3.73, "lower_mark_eV": -5.0, "upper_mark_eV": -1.4}, "F 2p": {"electrons_per_atom": 5.7, "centre_eV": -2.19, "lower_mark_eV": -4.7, "upper_mark_eV": -0.6}}, "states_at_the_fermi_level_per_eV_per_atom": 0.37, "mean_states_per_eV_per_atom_in_ranges_from_the_fermi_level": {"−1.5 to 0 eV": 1.12, "−0.3 to 0 eV": 0.46, "0 to 0.3 eV": 0.3, "0 to 1.5 eV": 0.067}, "shares_at_the_fermi_level_percent": {"F 2p": 78, "Zn 3d": 22, "the rest": 1}, "states_at_the_fermi_level_per_eV_per_atom_of_its_element": {"Sr 4d": 0.005, "Zn 3d": 0.4, "F 2p": 0.41}}, "ground_state": {"method": "r²SCAN", "program": "our DFT code", "energy_above_hull_meV_per_atom": 82, "magnetic_order": "ferromagnetic"}, "notes_on_the_results": {"notes": ["Within 1.5 eV of the Fermi level the density of states, per eV and atom and averaged over about 0.1 eV, is highest (1.97) at −1.35 eV. It stays above half of that from −2.23 to −0.98 eV, which reaches beyond those 1.5 eV. Within 1.5 eV of the Fermi level it is lowest (0.000) at the upper end of that range.", "The remaining notes are on the crystal's structure and ground state.", "The crystal's relaxation began in space group Cmmm with 10 atoms in the primitive cell, and didn't keep that symmetry.", "The ground state's Fermi level lies about 0.4 eV below a gap of about 5.6 eV, with 2 holes between them for every 20 atoms. The crystal's carriers and moments are those of holes in its anions' p bands. A functional without exact exchange spreads such holes too far, and so can a hybrid on the same symmetric structure. A real crystal would probably trap them, on single anions or in bonds between two, and not be a magnetic metal."]}, "run_times": {"this_property": ["Our DFT code, r²SCAN single point with density of states, 2 runs (40 atoms, 147 k-points, 720-point k-mesh for the density of states, spin-polarised): 3.9 to 4.0 min each on 16 vCPUs (AMD EPYC).", "Of these, the runs added for the analysis of the shells (methods run: r²SCAN) used 63 vCPU-minutes.", "Of these, the runs added for the analysis of the Fermi level (methods run: r²SCAN) used 65 vCPU-minutes.", "A calculation may also rest on runs that weren't added for it."]}}